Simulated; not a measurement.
{"formula": "Ga2Te2S", "space_group": "Cc", "property": "phonon spectrum", "method": {"name": "harmonic phonons by finite displacements in r²SCAN+rVV10", "program": "The DFT code for the forces and phonopy 4.13 for the dynamical matrices, with our own scripts for the force constants, their interpolation and the sums", "known_error": "In our tests of r²SCAN on insulators without moments, the highest optical frequency at Γ, without any longitudinal shift, was typically 1.3% from the measured one (91 crystals) and the entropy at 298 K 1.2% (62), with nine in ten within about 6 and 4%, but one soft polar mode was 30% too low. Those tests had phonopy's usual interpolation, and not this one, which hasn't been tested against measurement. It's least sure for the softest sound waves, which it can make too stiff or too soft, and so for the displacements, above all in layers, chains or molecules."}, "notes": ["The force constants are from frozen waves at 6 distinct wavevectors, on a superlattice that is at least 13 Å across.", "The LO–TO splitting is from Born charges and ε∞ found by perturbation theory with r²SCAN.", "The optical frequencies at Γ are without the shift of the longitudinal modes.", "The sums over the modes are given whether or not the crystal survives to each temperature, and leave out anharmonicity and thermal expansion.", "An instability between the calculated wavevectors could be missed, as could a weak one to a uniform strain.", "The Debye temperature is that of a Debye spectrum with the same mean frequency, and can lie far from the usual one, which rests on the sound waves.", "Wavevectors q are in the reciprocal axes of the conventional cell.", "The values leave out spin–orbit coupling.", "The remaining notes are on the crystal's structure and ground state.", "The gap in r²SCAN+rVV10 is typically 20 to 30% too narrow, by our tests.", "With spin–orbit coupling a gap in r²SCAN+rVV10 is usually too narrow, so it needn't be nearer the real one than the gap without."], "structure": {"cell": {"a": 12.125, "b": 6.953, "c": 7.892, "beta": 120.95}, "sites": [["Ga", "4a", 0, 0.0535, 0], ["Ga", "4a", 0.151, 0.3874, 0.4987], ["Te", "4a", 0.0086, 0.4153, 0.1098], ["Te", "4a", 0.3525, 0.3875, 0.1133], ["S", "4a", 0.1899, 0.0906, 0.6217]], "relaxed_in": "r²SCAN+rVV10", "starting_structure": "a calculated one from the Open Quantum Materials Database"}, "values": {"has_imaginary_modes": false, "highest_frequency_cm-1": 395, "optical_frequencies_at_gamma_cm-1": [45, 46, 65, 68, 71, 83, 86, 95, 105, 110, 119, 149, 164, 171, 175, 178, 179, 182, 183, 197, 201, 203, 207, 351, 355, 373, 374], "highest_longitudinal_frequency_at_gamma_cm-1": 395, "frequencies_at_zone_boundary_cm-1": {"q = (1/2, 1/2, 0)": [32, 42, 56, 59, 65, 66, 69, 71, 78, 86, 89, 94, 101, 115, 143, 162, 165, 174, 177, 180, 185, 190, 194, 202, 208, 219, 353, 358, 377, 389], "q = (0, 0, 1/2)": [33, 33, 37, 37, 70, 70, 80, 80, 85, 85, 104, 104, 109, 109, 151, 151, 166, 166, 178, 178, 188, 188, 200, 200, 212, 212, 355, 355, 375, 375], "q = (1/2, 1/2, 1/2)": [42, 50, 54, 56, 61, 67, 73, 77, 82, 88, 91, 100, 104, 108, 147, 152, 162, 168, 176, 178, 188, 192, 198, 205, 210, 216, 354, 356, 377, 384], "q = (1, 0, 0)": [45, 47, 50, 56, 69, 69, 74, 75, 78, 85, 95, 96, 101, 112, 153, 159, 162, 168, 177, 177, 181, 192, 197, 202, 211, 217, 352, 362, 375, 382], "q = (1, 0, 1/2)": [47, 47, 51, 51, 67, 67, 71, 71, 81, 81, 94, 94, 104, 104, 158, 158, 166, 166, 178, 178, 186, 186, 202, 202, 216, 216, 354, 354, 378, 378]}, "dispersion_cm-1": {"(ζ, 0, 0)": {"ζ = 0": [0, 0, 0, 45, 46, 65, 68, 71, 83, 86, 95, 106, 110, 119, 149, 164, 171, 175, 178, 180, 182, 183, 199, 201, 207, 215, 351, 361, 374, 381], "ζ = 1/2*": [31, 32, 42, 52, 61, 64, 68, 77, 78, 87, 89, 102, 105, 116, 150, 161, 169, 170, 178, 178, 181, 189, 199, 201, 209, 216, 352, 362, 375, 382], "ζ = 1": [45, 47, 50, 56, 69, 69, 74, 75, 78, 85, 95, 96, 101, 112, 153, 159, 162, 168, 177, 177, 181, 192, 197, 202, 211, 217, 352, 362, 375, 382]}, "(0, ζ, 0)": {"ζ = 0": [0, 0, 0, 45, 46, 65, 68, 71, 83, 85, 95, 105, 110, 121, 149, 164, 172, 175, 178, 179, 183, 191, 197, 202, 203, 208, 351, 355, 373, 395], "ζ = 1/2*": [38, 41, 54, 58, 62, 64, 70, 73, 79, 82, 90, 97, 102, 114, 146, 163, 164, 175, 176, 179, 187, 191, 194, 199, 211, 215, 353, 358, 378, 388], "ζ = 1": [45, 47, 50, 56, 69, 69, 74, 75, 78, 85, 95, 96, 101, 112, 153, 159, 162, 168, 177, 177, 181, 192, 197, 202, 211, 217, 352, 362, 375, 382]}, "(0, 0, ζ)": {"ζ = 0": [0, 0, 0, 45, 47, 65, 68, 71, 83, 91, 95, 106, 110, 119, 150, 164, 171, 175, 179, 182, 183, 192, 197, 201, 207, 216, 351, 359, 373, 374], "ζ = 1/4*": [20, 21, 43, 44, 47, 65, 70, 79, 83, 93, 98, 106, 106, 116, 149, 160, 167, 172, 178, 180, 185, 191, 198, 201, 209, 215, 352, 358, 374, 375], "ζ = 1/2": [33, 33, 37, 37, 70, 70, 80, 80, 85, 85, 104, 104, 109, 109, 151, 151, 166, 166, 178, 178, 188, 188, 200, 200, 212, 212, 355, 355, 375, 375]}}, "density_of_states": {"bin_width_cm-1": 20, "percent_of_modes": [0, 3, 11, 15, 10, 7, 0, 6, 14, 10, 10, 0, 0, 0, 0, 0, 0, 6, 4, 3]}, "mean_frequency_cm-1": 157, "mean_frequency_by_element_cm-1": {"Ga": 166, "Te": 111, "S": 229}, "debye_temperature_of_the_mean_frequency_K": 300, "widest_gap_cm-1": 132, "branch_groups": [{"branches": 14, "range_cm-1": [0, 121], "kinetic_energy_percent": {"Te": 53, "Ga": 29, "S": 18}}, {"branches": 12, "range_cm-1": [142, 219], "kinetic_energy_percent": {"Ga": 56, "Te": 38}}, {"branches": 2, "range_cm-1": [351, 362], "kinetic_energy_percent": {"S": 63, "Ga": 36}}, {"branches": 2, "range_cm-1": [373, 395], "kinetic_energy_percent": {"S": 75, "Ga": 25}}], "zero_point_energy_meV_per_atom": 29.1, "vibrational_free_energy_meV_per_atom": {"50 K": 28, "100 K": 23, "200 K": -1, "298 K": -35, "600 K": -183, "1000 K": -438}, "vibrational_entropy_J_per_K_mol_atoms": {"50 K": 6.0, "100 K": 15.2, "200 K": 28.8, "298 K": 37.8, "600 K": 54.7, "1000 K": 67.3}, "isochoric_heat_capacity_J_per_K_mol_atoms": {"50 K": 9.6, "100 K": 16.8, "200 K": 21.9, "298 K": 23.4, "600 K": 24.5, "1000 K": 24.8}, "isochoric_specific_heat_at_298_K_J_per_g_K": 0.275, "mean_on_site_force_constant_N_per_m": {"Ga": 145, "Te": 118, "S": 132}, "rms_displacement_along_one_axis_at_298_K_Å": {"Ga": 0.114, "Te": 0.108, "S": 0.135}, "rms_displacement_along_one_axis_at_0_K_Å": {"Ga": 0.046, "Te": 0.04, "S": 0.061}, "rms_displacement_by_axis_at_298_K_Å": {"Ga": {"a": 0.116, "b": 0.111, "c": 0.112}, "Te": {"a": 0.111, "b": 0.107, "c": 0.103}, "S": {"a": 0.13, "b": 0.12, "c": 0.166}}}, "ground_state": {"method": "r²SCAN+rVV10", "program": "dft", "energy_above_hull_meV_per_atom": 33, "magnetic_order": "none"}, "notes_on_the_results": {"notes": ["For the interpolation, each force constant, apart from the dipoles' part, which is summed by Ewald's method, is shared among its pair's periodic images, with weights that fall as the seventh power of their distance, and the shares are then adjusted to meet Born and Huang's conditions of rotational invariance and zero stress. That leaves the modes at the superlattice's own wavevectors as they were calculated.", "The zone's boundary is listed only where a wave doubles the cell. The softest mode there has 63% of its kinetic energy on Te and 31% on Ga. Te moves furthest.", "The dispersion's lines are in the reciprocal axes of the conventional cell, and run from Γ up to the wave that doubles the primitive cell. A point with * is interpolated, which is least sure for the lowest branches, and can make a real mode imaginary, or an imaginary one real. At ζ = 0 the longitudinal modes have their shift for that direction."]}, "run_times": {"this_property": ["r²SCAN+rVV10 single point (10 atoms, 128 k-points): 44 s on 4 vCPUs (Intel Xeon).", "r²SCAN+rVV10 single point, 137 runs: from 10 s (10 atoms, 128 k-points) to 91 s (20 atoms, 64 k-points) on 16 vCPUs, summing to 70 min.", "r²SCAN DFPT permittivity and Born charges with their ground state (10 atoms, 60 k-points, further k-points of its own for the field's response): 69 s on 16 vCPUs (Intel Xeon).", "phonopy, phonon spectrum and thermal properties from given force constants (10 atoms): 4 s on 4 vCPUs (AMD EPYC).", "phonopy, phonon spectrum and thermal properties from given force constants (10 atoms): 20 s on 1 vCPU (Intel Xeon).", "phonopy, phonon density of states from given force constants (10 atoms): 8 s on 1 vCPU (Intel Xeon).", "phonopy, phonon dispersion from given force constants (10 atoms): 1 s on 1 vCPU (Intel Xeon).", "Together these used 19 vCPU-hours."]}}